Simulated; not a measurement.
{"formula": "Sn2P2S6", "space_group": "C2/m", "property": "spin–orbit splittings at the band edges", "method": {"name": "r²SCAN with spin–orbit coupling", "program": "dft", "known_error": "In our tests on 11 semiconductors with no atom heavier than tellurium, r²SCAN's split-off energies were typically 5% under the measured ones (in Carrier and Wei, arXiv:cond-mat/0403409), while its gaps are usually too narrow, and its spin splittings have had only one test against measurement (Sakano et al., arXiv:1205.3005)."}, "notes": ["The bands, and so the gap, were made self-consistent with spin–orbit coupling, with no atom moved.", "The crystal has an inversion, which with time reversal keeps every level twofold, so no band's spins are split.", "Coordinates of k are in the reciprocal axes of the conventional cell.", "The remaining notes are on the crystal's structure and ground state.", "The gap in r²SCAN+rVV10 is typically 20 to 30% too narrow, by our tests."], "caution": "The crystal's structure or ground state is in some doubt; see the notes after the results.", "structure": {"cell": {"a": 6.133, "b": 12.763, "c": 6.839, "beta": 107.93}, "sites": [["Sn", "4g", 0, 0.158, 0], ["P", "4i", 0.4454, 0, 0.828], ["S", "4i", 0.2468, 0, 0.2398], ["S", "8j", 0.225, 0.3663, 0.2707]], "relaxed_in": "r²SCAN+rVV10", "starting_structure": "a calculated one from the Alexandria database"}, "values": {"r²SCAN_gap_without_the_coupling_eV": 1.25, "r²SCAN_gap_with_the_coupling_eV": 1.23, "valence_top_at": "zone-boundary point k = (0, 1, 0)", "conduction_bottom_at": "near k = (0.24, 1, −0.03)", "valence_spin_splitting_meV": 0, "valence_spin_splitting_coefficient_α_eV_Å": 0, "conduction_spin_splitting_meV": 0, "conduction_spin_splitting_coefficient_α_eV_Å": 0}, "ground_state": {"method": "r²SCAN+rVV10", "program": "dft", "energy_above_hull_meV_per_atom": 76, "magnetic_order": "none"}, "notes_on_the_results": {"notes": ["Without the coupling, neither edge is a threefold level that lies clear of the other bands, so no split-off energy is given.", "The remaining notes are on the crystal's structure and ground state.", "The crystal lies 76 meV per atom above another structure of this formula, a measured one (COD 7222638) in space group Pc."]}, "run_times": {"this_property": ["r²SCAN single point, 2 runs (10 atoms): 6 s (36 k-points) and 11 s (180 k-points) on 4 vCPUs (Intel Xeon).", "r²SCAN single point with band energies (10 atoms, 36 k-points, bands at 98 k-points): 7 s on 16 vCPUs (AMD EPYC).", "r²SCAN single point with band energies, 3 runs (10 atoms, 36 k-points): from 7 s (bands at 11 k-points) to 9 s (bands at 26 k-points) on 4 vCPUs (Intel Xeon), summing to 25 s.", "r²SCAN+SOC single point with band energies (10 atoms, 36 k-points, with a search for the band edges over many further k-points): 8 s on 16 vCPUs (AMD EPYC).", "Together these used 6.8 vCPU-minutes."]}}